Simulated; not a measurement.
{"formula": "Cr3Mn3B8", "space_group": "Pmm2", "property": "magnetic ground state among collinear orders", "method": {"name": "r²SCAN", "program": "dft", "known_error": "On metals of V to Ni other than oxides and halides in our tests, it told rightly whether a magnet has a net moment or is an antiferromagnet in 82 of 96, made strong magnets' net moments 14% too large on average, and gave moments to 13 of 22 that have no magnetic order. Its competing phases and elements may have used any of our builds. Put on one zero, their energies agreed within 0.13 meV per atom in nine of ten, but about one magnetic run in fifty ended in another state."}, "notes": ["The moments are spins alone, and a site's is that within a sphere whose radius is about 0.4 of its atom's shortest bond.", "A label such as Cr1 counts that element's sites, in the structure's order.", "The polarisation is averaged over about 0.1 eV.", "Moments that are too large can reverse the polarisation's sign, as they do in iron.", "r²SCAN puts the magnetic metals Cr, Fe and Co too low in energy beside many of their compounds, so one that has been made can seem unstable, most of all where that element is among its competing phases.", "In our tests r²SCAN made most magnetic metals' net moments too large, a few by over half. A weak moment can be several times too large, and even a large one may not be real."], "caution": "Some of these results are doubtful; see the notes after them.", "structure": {"cell": {"a": 2.963, "b": 2.953, "c": 12.902}, "sites": [["Cr", "1a", 0, 0, 0], ["Cr", "1a", 0, 0, 0.3716], ["Cr", "1d", 0.5, 0.5, 0.5], ["Mn", "1b", 0, 0.5, 0.1838], ["Mn", "1c", 0.5, 0, 0.6842], ["Mn", "1d", 0.5, 0.5, 0.8721], ["B", "1a", 0, 0, 0.5437], ["B", "1a", 0, 0, 0.8267], ["B", "1b", 0, 0.5, 0.6193], ["B", "1b", 0, 0.5, 0.752], ["B", "1c", 0.5, 0, 0.1182], ["B", "1c", 0.5, 0, 0.251], ["B", "1d", 0.5, 0.5, 0.0435], ["B", "1d", 0.5, 0.5, 0.3261]], "relaxed_in": "r²SCAN", "starting_structure": "a calculated one from the Materials Project"}, "values": {"magnetic_order": "ferromagnetic", "kind_of_order_is_decided_in_this_method": true, "net_moment_μB_per_formula_unit": 8.35, "magnetisation_T": 0.86, "site_moments_μB": {"Cr1": 0.09, "Cr2": 0.93, "Cr3": 0.25, "Mn1": 2.41, "Mn2": 2.44, "Mn3": 2.4, "B2": -0.07, "B4": -0.04, "B5": -0.03, "B6": -0.04, "B8": -0.05}, "spin_polarisation_at_fermi_level_percent": 11, "list_of_orders": [{"order": "parallel spins", "energy_meV_per_magnetic_atom": 0}, {"order": "spins opposed in all of the Cr3–Mn2 pairs at 2.80 Å and none of the Mn2–Mn3 pairs at 2.84 Å (0.7 μB on only 1/3 of the Cr)", "energy_meV_per_magnetic_atom": 9.3}, {"order": "spins opposed in all of the Cr2–Mn1 pairs at 2.84 Å and none of the Mn2–Mn3 pairs at 2.84 Å (0.8 μB on only 1/3 of the Cr)", "energy_meV_per_magnetic_atom": 9.6}]}, "ground_state": {"method": "r²SCAN", "program": "dft", "energy_above_hull_meV_per_atom": 71}, "notes_on_the_results": {"notes": ["By their coarse meshes of k-points, the list's energies can be several meV off.", "This is the lowest state found from 56 collinear starts. The list's distances and energies, per magnetic atom, are from rougher runs with fewer k-points, on the structure relaxed from parallel spins. With the two compared states relaxed and with the full k-points, the best other state (spins opposed in all of the Cr2–Mn1 pairs at 2.84 Å and none of Mn2–Mn3 at 2.84 Å) lies 7.4 meV per magnetic atom higher. The list leaves out further states, from +23 up. The atoms that count as magnetic here are 1/3 of the Cr and all of the Mn."]}}